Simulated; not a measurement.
{"formula": "PN4H8I", "space_group": "P4/nbm", "property": "relaxed structure and formation energy", "method": {"name": "r²SCAN+rVV10", "program": "dft", "known_error": "On molecular and organic crystals with hydrogen in our tests, none with a Hubbard U, it put 14 formation energies 0.1 eV per atom below their measured enthalpies, and made volumes 5% too small, on average. Its competing phases and elements may have used any of our builds. Put on one zero, their energies agreed within 0.13 meV per atom in nine of ten, but about one magnetic run in fifty ended in another state."}, "notes": ["The values with spin–orbit coupling rest on a further run, with no atom moved. All the others leave it out.", "The hull is built from a list of measured and predicted phases of these elements, in the same method. Most of those were relaxed by a learned potential and then loosely by DFT, which in a few left the potential's cell as it was.", "The formation energy leaves out zero-point energy, which matters with so much hydrogen, and in our tests those of compounds rich in N–H bonds lay 0.06 to 0.19 eV per atom below their measured enthalpies.", "The cohesive energy is relative to free atoms, and not to free molecules.", "Our list of phases has no other structure of this formula, so none was compared.", "In a crystal of molecules, the gap in r²SCAN+rVV10 was typically 35 to 45% narrower than by G₀W₀ in our tests.", "With spin–orbit coupling a gap in r²SCAN+rVV10 is usually too narrow, so it needn't be nearer the real one than the gap without."], "values": {"formation_energy_eV_per_atom": -0.464, "energy_above_hull_meV_per_atom": 11, "cohesive_energy_eV_per_atom": 3.53, "band_gap_eV": 4.51, "gap_is_direct": true, "least_direct_gap_eV": 4.51, "density_g_per_cm3": 2.2, "volume_Å3_per_atom": 11.97, "magnetic_order": "none", "formation_energy_with_spin_orbit_eV_per_atom": -0.462, "band_gap_with_spin_orbit_eV": 4.38, "least_direct_gap_with_spin_orbit_eV": 4.38, "dimensions_of_bonding": 0, "is_polar": false, "nearest_neighbours_Å": {"N–H": 1.01, "P–N": 1.62, "H–I": 2.73}, "neighbours": {"P": "4 N at 1.62 Å", "N": "2 H at 1.01 Å (115° apart) and 1 P at 1.62 Å", "H": "1 N at 1.01 Å, facing 1 I at 2.73 Å (N–H···I 174°)", "I": "8 H at 2.73 Å"}, "lowest_mixture_of_other_formulas": [{"formula": "P3N9H12", "space_group": "P2_1/c", "share_of_atoms": 0.571, "formation_energy_eV_per_atom": -0.457, "structure_is_from": "the Materials Project"}, {"formula": "NH4I", "space_group": "P4/nmm", "share_of_atoms": 0.429, "formation_energy_eV_per_atom": -0.499, "structure_is_from": "the Materials Project"}], "energy_above_that_mixture_meV_per_atom": 11}, "measured": ["Measured at an unlisted temperature: a = 8.426 Å and c = 4.867 Å (Schnick et al., Angewandte Chemie, 1994; COD 1534656). The relaxed volume is 3.0% smaller. In the measured cell, the relaxed fractional coordinates put every atom but H within 0.03 Å of its measured place, and every H within 0.28 Å. A measured place of H is often rough, above all where it was found with X-rays, which hardly see H and put it too near the atom that it is bonded to.", "Measured: volume 12.34 Å³/atom (diffraction)."], "structure": {"origin_choice": 2, "cell": {"a": 8.508, "c": 4.63}, "sites": [["P", "2c", 0.75, 0.25, 0], ["N", "8m", 0.1298, 0.8702, 0.1581], ["H", "16n", 0.0259, 0.6684, 0.7615], ["I", "2b", 0.25, 0.25, 0.5]], "relaxed_in": "r²SCAN+rVV10", "before_relaxation": {"source": "a measured one from the Crystallography Open Database", "space_group": "P4/nbm", "origin_choice": 2, "cell": {"a": 8.426, "c": 4.867}, "sites": [["P", "2c", 0.75, 0.25, 0], ["N", "8m", 0.1308, 0.8692, 0.1545], ["H", "16n", 0.0554, 0.661, 0.7831], ["I", "2b", 0.25, 0.25, 0.5]]}}, "notes_on_the_results": {"notes": ["DFT reaches this structure both by itself and after a learned potential has taken the relaxation's first steps. No distortion of lower symmetry was looked for, except any that an order of spins or orbitals brings, so the crystal may be unstable against one.", "The strongest bonds, judged by their lengths, form separate PN₄H₈ groups and single I atoms, and the shortest contact between those is H–I at 2.73 Å. Between atoms other than H it is N–N at 3.45 Å.", "The formation energy is relative to black P (measured enthalpies usually start from red P or else from white P, which lies higher), N₂ molecules, H₂ molecules and solid I₂.", "No moments survive from a start with parallel spins.", "The band gap is direct, at Γ."]}, "run_times": {"relaxation_and_ground_state": ["r²SCAN+rVV10 single point, 3 runs (28 atoms, 24 k-points): from 10 s to 15 s (spin-polarised) on 4 vCPUs (AMD EPYC), summing to 40 s.", "r²SCAN+rVV10 relaxation, 3 runs (28 atoms): from 6 s (45 k-points, 2 steps) to 11 s (24 k-points, 9 steps) on 16 vCPUs (AMD EPYC), summing to 25 s.", "r²SCAN+rVV10 relaxation (28 atoms, 16 k-points, 11 steps): 28 s on 4 vCPUs (AMD EPYC).", "r²SCAN+rVV10 single point with band energies (28 atoms, 45 k-points, bands at 36 k-points): 6 s on 16 vCPUs (AMD EPYC).", "r²SCAN+rVV10 single point with band energies (28 atoms, 45 k-points, bands at 3 k-points): 9 s on 4 vCPUs (AMD EPYC).", "r²SCAN+rVV10+SOC single point with band energies, 2 runs (28 atoms, 24 k-points): 7 s (with a search for the band edges over many further k-points) and 11 s (bands at 9 k-points) on 16 vCPUs (AMD EPYC).", "Together these used 18 vCPU-minutes."]}}